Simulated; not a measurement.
{"formula": "K(NH3)2NH2", "space_group": "C222_1", "property": "lattice thermal conductivity", "of": {"temperature_K": 300}, "method": {"name": "the phonons' Boltzmann equation with three-phonon, four-phonon and isotope scattering, and wave-like tunnelling between branches, on forces from r²SCAN+rVV10", "program": "The DFT code, phono3py 4.13 and FourPhonon 1.3, with our own scripts for the force constants", "known_error": "In our tests near 300 K, some in PBEsol, crystals that were too anharmonic for this method or had imaginary modes came out at 0.3 to 4 times the measured value."}, "notes": ["The crystal is taken as perfectly ordered, and any mixing of its elements on one kind of site, as in a solid solution, would usually lower the conductivity, and greatly if their masses differ widely.", "An element's sites are numbered in the order in which the structure lists them.", "Wavevectors q are in the reciprocal axes of the conventional cell.", "The remaining notes are on the crystal's structure and ground state.", "The gap in r²SCAN+rVV10 is typically 20 to 30% too narrow, by our tests."], "caution": "Some of these results are doubtful; see the notes after them.", "values": {"conductivity_W_per_m_K": null}, "structure": {"cell": {"a": 6.699, "b": 9.759, "c": 6.514}, "sites": [["K", "4b", 0, 0.0619, 0.25], ["N", "4a", 0.6783, 0, 0], ["N", "8c", 0.2307, 0.1799, 0.912], ["H", "8c", 0.0818, 0.4968, 0.8783], ["H", "8c", 0.1314, 0.3426, 0.4695], ["H", "8c", 0.2072, 0.2829, 0.9378], ["H", "8c", 0.2438, 0.1649, 0.7574]], "relaxed_in": "r²SCAN+rVV10", "starting_structure": "a calculated one from the Materials Project"}, "ground_state": {"method": "r²SCAN+rVV10", "program": "dft", "energy_above_hull_meV_per_atom": 0, "magnetic_order": "none"}, "notes_on_the_results": {"notes": ["The conductivity isn't settled, since at 300 K the calculated widths of its phonons are on average 95.0% of their frequencies, counting none as over 100%, and we trust this perturbation theory only up to 8%. Without four-phonon scattering, whose calculated rates are unsure once they are so high, the mean width would be 11.3%. The fitted force constants give no imaginary phonon.", "Much of the heat would pass by tunnelling between modes, which this method overestimates in a crystal of weakly bound layers, chains or molecules. The solution itself came to 3.20 W/(m K), as a mean over directions. That and the figures below may be far off, and count as no values. In our tests, crystals that were too anharmonic mostly came out at 0.4 to 0.9 times their measured conductivities, but CuI at 4 times. The force constants were fitted to the forces in 70 randomly displaced supercells, with Born charges found by perturbation theory with r²SCAN.", "By direction, the solution came to 3.38 W/(m K) along a, 1.59 along b and 4.62 along c. The lowest isn't settled, since much of it is tunnelling between modes, which this method overestimates across weakly bound layers or chains. The middle principal value, 3.38, may be too high, since 99% of it is tunnelling between modes, which this method overestimates across weakly bound chains or molecules.", "The heat capacity is 2.31 MJ/(m³ K). In displacements as large as classical thermal motion's, the cubic forces are 22% of the harmonic ones. The strongest bonds set that figure, which says little of a loosely held atom. Over all the modes, most of which carry little heat, the phonons' widths are on average 95.0% of their frequencies, and would be 11.3% without four-phonon scattering. Four-phonon collisions make 87% of the scattering of those that carry the heat.", "Half of the heat is carried by phonons below 39 cm⁻¹, and nine tenths below 104, in a spectrum that reaches 3470 and whose widest gap runs from 1691 to 3173. Half is carried by free paths of over 1.00 nm, in modes that hold 0.34% of the heat capacity. Half is carried by phonons that are faster than 2.7 km/s, and half by those that live longer than 0.33 ps. These medians follow whichever modes still carry the heat, so more scattering can raise them.", "By frequency, in steps of 20 cm⁻¹ from zero, the shares of the heat are 8, 43, 20, 14, 4, 3, 2 and 2%, with 4% above 160. By branch, counted from the lowest at each wavevector, the first 6 carry 25, 27, 34, 3, 1 and 1%, and the other 66 together 10%.", "These are the 8 modes with the largest shares of the heat on this mesh of 350 wavevectors, each with its number of equivalent wavevectors, its frequency, speed and lifetime, and their joint share: branch 3 at q = (0, 0, 1/7), ×2, 35 cm⁻¹, 4.7 km/s, 1.3 ps, 9.7%; branch 1 at q = (0, 0, 1/7), ×2, 18 cm⁻¹, 2.8 km/s, 2.0 ps, 5.4%; branch 3 at q = (0, 1/5, 0), ×2, 34 cm⁻¹, 4.8 km/s, 0.67 ps, 4.6%; branch 2 at q = (0, 1/5, 0), ×2, 20 cm⁻¹, 2.7 km/s, 1.9 ps, 4.3%; branch 3 at q = (0, 1/5, 1/7), ×4, 47 cm⁻¹, 4.2 km/s, 0.33 ps, 3.5%; branch 1 at q = (0, 1/5, 1/7), ×4, 27 cm⁻¹, 2.9 km/s, 0.69 ps, 3.5%; branch 3 at q = (1/5, 0, 0), ×2, 39 cm⁻¹, 3.8 km/s, 0.48 ps, 3.4%; branch 2 at q = (1/5, 1/5, 0), ×4, 34 cm⁻¹, 2.6 km/s, 0.54 ps, 2.7%. The modes nearest Γ also stand for the longer waves that the mesh misses, so their shares, and those of the lowest frequencies, depend on the mesh. The four-phonon rates are sampled at random, so the lifetime and share of a mode that is scattered mostly that way can be far off.", "It would be 17% higher without four-phonon scattering, the same with one isotope of each element, and the same by relaxation times. Tunnelling between modes gives 98% of it, or 3.1 W/(m K), which is left out of the shares of the heat above. In grains of 100 nm, whose walls scatter every phonon, it is 3.19 W/(m K), or 100% as much. That includes 3.1 W/(m K) of tunnelling, which was calculated again with the walls' scattering added to the modes' widths. Of the heat in those grains, tunnelling aside, half is carried below 39 cm⁻¹ and nine tenths below 105, and the lowest three branches carry 85%. Tunnelling isn't calculated again for the mean values without four-phonon scattering and with one isotope of each element, but is held at 3.1 W/(m K).", "By the fitted force constants, the lowest optical mode at Γ is 76 cm⁻¹, with 47% of its kinetic energy on N (47% on N2), 42% on K and 11% on H; and the lowest mode of the waves that double the cell, at q = (1/2, 1/2, 0), is 54 cm⁻¹, with 67% of its kinetic energy on K and 28% on N (20% on N2). A mode can be low because its atoms are heavy, so these shares needn't show which atom is held most loosely.", "At 300 K its phonons are strongly damped. Heat then also shifts their frequencies, which is left out, and can change the value by a third or more. The widths and the four-phonon share may be too high, and the conductivity too low, since the crystal has stiff bonds, with phonons up to 3470 cm⁻¹, and where such bonds swing, as in a molecular ion, this method can overstate four-phonon scattering. Hydrogen's zero-point motion is large, and its effect on the force constants is left out. In our test, r²SCAN gave LiH 1.5 times its measured conductivity, and NaH 3 times a pressed pellet's.", "A separate calculation of its harmonic spectrum, by frozen waves, found no imaginary mode at its own wavevectors."]}, "run_times": {"this_property": ["Drawing of randomly displaced supercells: 4 s on 4 vCPUs (AMD EPYC).", "r²SCAN+rVV10 single point, 74 runs: from 3 s (72 atoms, 4 k-points) to 18 s (96 atoms, 2×2×2 k-mesh) on 16 vCPUs, summing to 10 min.", "r²SCAN DFPT permittivity and Born charges with their ground state (24 atoms, 48 k-points, further k-points of its own for the field's response): 12 s on 16 vCPUs (AMD EPYC).", "phono3py and FourPhonon, phonon Boltzmann transport with three-phonon scattering and randomly sampled four-phonon processes, after a fit of force constants to given forces (24 atoms, 350 three-phonon q-points): 5.3 min on 16 vCPUs (AMD EPYC).", "Together these used 4.2 vCPU-hours."]}}